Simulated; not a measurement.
{"formula": "Zr", "space_group": "P6_3/mmc", "property": "dilute substitutional solute", "of": {"solute": "Co"}, "method": {"name": "r²SCAN supercell, relaxed in a fixed cell and corrected for its strain", "program": "dft", "known_error": "In pure non-magnetic metals, plain r²SCAN missed 22 measured heats of solution by 0.13 eV on average and up to 0.5, 32 changes of volume by 0.6 Å³ and up to 3.8, with transition metals' the worst, and 18 bindings with a vacancy by 0.07 eV and up to 0.2, and all three heats at saturation were 0.3 to 0.7 eV too high."}, "notes": ["One atom of Co took the place of one of Zr in a supercell of 48 atoms that repeats every 10.3 Å, and the atoms were relaxed in the fixed cell.", "No site between the atoms was calculated. Each relaxation kept its starting symmetry, so a lower form with less would have been missed. Zero-point motion and the entropy of vibrations are left out."], "caution": "Some of these results are doubtful; see the notes after them.", "structure": {"cell": {"a": 3.246, "c": 5.153}, "sites": [["Zr", "2c", "1/3", "2/3", 0.25]], "relaxed_in": "r²SCAN", "starting_structure": "a measured one from the Crystallography Open Database"}, "values": {"replaces": "Zr", "heat_of_solution_from_its_element_eV": 1.12, "heat_of_solution_at_saturation_eV": 1.76, "change_of_volume_Å3_per_solute_atom": -13.5, "solute_moment_μB": 2.0}, "ground_state": {"method": "r²SCAN", "program": "dft", "energy_above_hull_meV_per_atom": 12, "magnetic_order": "none"}, "notes_on_the_results": {"notes": ["Its heat of solution is 1.12 eV, counted from ferromagnetic fcc Co (space group Fm-3m, lower in r²SCAN than its usual form). At saturation the heat is 1.76 eV, with a chemical potential, counted from the element at 0 K, of −0.64 eV for Co, in equilibrium with solid ZrCo from the Materials Project. The higher that is, the less dissolves. r²SCAN puts the magnetic metal Co too low in energy beside many of its compounds, so a heat that is counted from it may be some tenths of an eV too high, above all where the solute loses its moment.", "Relaxing moves the nearest atoms: 12 Zr by 0.08 Å inwards on average. By the cell's stress and the host's bulk modulus, each atom of Co would shrink the crystal by 13.5 Å³, or 57% of a mean atom's volume. For the fixed cell's strain, 0.03 eV has been taken off its energy there. The Co has a moment of 1.97 μB. A real solute's may fluctuate or be screened, which this calculation can't show, and its size and heat depend on it. The cell has a net moment of 2.12 μB, along the solute's.", "The remaining notes are on the crystal's structure and ground state.", "r²SCAN puts another form of this element lower, and its energy above the hull is measured from that."]}, "run_times": {"this_property": ["Choice of a supercell: 3 s on 16 vCPUs (AMD EPYC).", "r²SCAN single point, 3 runs (2 atoms, 3,600 k-points): 5 to 8 s each on 4 vCPUs (AMD EPYC), summing to 20 s.", "r²SCAN single point, 2 runs (48 atoms, spin-polarised): 65 s (3×3×3 k-mesh) and 3.1 min (150 k-points) on 16 vCPUs (AMD EPYC).", "r²SCAN relaxation in a fixed cell, 3 runs (48 atoms, 3×3×3 k-mesh): from 52 s (4 steps) to 1.9 min (spin-polarised, 4 steps) on 16 vCPUs (AMD EPYC), summing to 4.0 min.", "Together these used 2.2 vCPU-hours.", "Its runs, timed or not, include those on the perfect crystal, but not any shared ones behind its elements' energies and its competing phases."]}}